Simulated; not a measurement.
{"formula": "Cs2SnI6", "space_group": "Fm-3m", "property": "relaxed structure and ground state", "method": {"name": "BEEF-vdW", "program": "VASP 6.6.1", "in_general": "The crystal is relaxed with density functional theory in VASP, a plane-wave PAW code, using BEEF-vdW, a nonlocal van der Waals functional that was trained on molecules, solids and surfaces, with spin. DFT starts from a learned potential's guess (PET-MAD or PET-OMat) where that lies near the starting structure, and from the starting structure too where the guess goes far. A few collinear magnetic orders are tried wherever a moment survives, and the relaxation keeps the starting symmetry unless such an order lowers it. All this is at 0 K, for perfectly ordered crystals, without zero-point energy, spin–orbit coupling or a Hubbard U. VASP gives the energies, forces and stresses, and our own optimiser moves the atoms and the cell, with the stress corrected for the finite cutoff.", "caveats": ["Spin–orbit coupling, which is left out, may narrow or close this gap. In our tests on 207 iodides, pooled over methods from PBE and r²SCAN to hybrids and G₀W₀, it took 0.2 eV off the gap in the median, and up to 0.5."]}, "values": {"volume_Å3_per_atom": 50.4, "density_g_per_cm3": 4.2, "formation_energy_eV_per_atom": -0.967, "band_gap_eV": 0.31, "least_direct_gap_eV": 0.31, "magnetic_order": "none"}, "structure": {"cell": {"a": 12.196}, "sites": [["Cs", "8c", 0.25, 0.25, 0.25], ["Sn", "4a", 0, 0, 0], ["I", "24e", 0.2406, 0, 0]], "relaxed_in": "BEEF-vdW", "starting_structure": "a measured one from the Crystallography Open Database", "before_relaxation": {"space_group": "Fm-3m", "cell": {"a": 11.628}, "sites": [["Cs", "8c", 0.25, 0.25, 0.25], ["Sn", "4a", 0, 0, 0], ["I", "24e", 0.2454, 0, 0]]}}, "measured": ["Measured at an unlisted temperature: a = 11.628 Å (Stoumpos et al., Inorganic Chemistry, 2013; COD 4335642). The relaxed volume is 15.4% larger. In the measured cell, the relaxed fractional coordinates put every atom within 0.06 Å of its measured place."], "notes_on_the_results": {"notes": ["Relaxed Cs₂SnI₆: space group Fm-3m, 9 atoms in the primitive cell, 50.40 Å³ per atom, 4.20 g/cm³", "Neighbours: Cs has 12 I at 4.31 Å [CsI₁₂ cuboctahedron]. Sn has 6 I at 2.93 Å [SnI₆ octahedron]. I has 1 Sn at 2.93 Å and 4 Cs at 4.31 Å.", "Formation energy: −0.967 eV per atom, from bcc Cs (space group Im-3m), grey Sn (space group Fd-3m) and solid I₂ (space group Cmce).", "Magnetism: no moments survive from a start with parallel spins.", "Band gap (BEEF-vdW): 0.31 eV, direct, at Γ. Spin–orbit coupling, which is left out, may narrow or close this gap. In our tests on 207 iodides, pooled over methods from PBE and r²SCAN to hybrids and G₀W₀, it took 0.2 eV off the gap in the median, and up to 0.5."]}, "run_times": {"this_calculation": ["VASP, BEEF-vdW single point (9 atoms, 16 k-points, spin-polarised, light settings): 39 s on 16 vCPUs (Intel Xeon).", "The learned potential PET-OMat, finite-difference Hessian to precondition DFT's relaxation, 2 runs (9 atoms): 10 to 12 s each on 4 vCPUs (Intel Xeon).", "VASP, BEEF-vdW relaxation, 2 runs (9 atoms): 2.5 min (4×4×4 k-mesh, 3 steps) and 3.8 min (3×3×3 k-mesh, 4 steps) on 16 vCPUs.", "VASP, BEEF-vdW single point with band energies (9 atoms, 4×4×4 k-mesh, bands at 34 k-points): 2.4 min on 16 vCPUs (Intel Xeon).", "Together these used 2.5 vCPU-hours."]}}